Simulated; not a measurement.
{"material": "amorphous SiO₂/largely crystalline HfO₂ with an oxide layer of Hg, at 3.6×10¹⁴ cations/cm²", "family": "thinner and thicker dipole layers between amorphous silica and largely crystalline hafnia", "design": {"dopant": "Hg", "codopant": null, "share": 50, "cations": 4}, "added_cations_1e14_per_cm2": {"Hg": 3.63}, "method": "Learned potentials made this structure. NEP89 quenched the two films, and PET-MAD relaxed them, and then, with every mass set to 25 u, melted the middle of the stack at 5000 K, held it at 3200 K for 4.5 ps, cooled it to 1400 K in 9 ps and then to 100 K, and relaxed it. r²SCAN at 500 eV (PAW, Γ point, dipole correction) then relaxed it for up to 12 steps, towards 0.12 eV/Å. Atoms tagged 0 stayed where the potentials put them, and those tagged 2 moved as one body. The undoped stacks' and crystalline oxides' values were calculated beforehand in the DFT code, with the same PAW files. A threshold shift is the vacuum step of a blank, which is the same stack with a layer of HfO₂, less this stack's. The blank's layer has as many cations as this one. What HSE06 adds to the blank is taken from a blank with eight. No cell was tested for whether bonds still join the silica to the hafnia.", "check_against_measurements": "At this dose the method failed its check. With La, Al and Y, mean shifts from the blank were 0.165 V off, where predicting no shift gives 0.166, though the three came out in the measured order. From the stack with no layer, which wasn't the check's zero, they were 0.05 V off. The measured values were interpolated or scaled from other doses, and the other elements and quantities are unchecked at this one. No measured shift was compared for Hg.", "limits": "There is no silicon channel, gate metal or fixed charge, and the layer was put at the interface by hand. The potentials have no explicit long-range electrostatics. PET-MAD's energies favour large dipoles more than r²SCAN's do, so it probably exaggerates differences between layers. The slab's free faces can set its gap. The melt's height is fixed by an assumed volume for each oxide, which the added thickness mostly repeats.", "note": "This is one small glass. Its step scatters from glass to glass by 0.6 to 1.2 V, depending on the layer, so only the mean of many is a prediction. A state's shares are as the DFT code divides it among the atoms, and another division would give other shares.", "zero_of_the_shifts": "The blank only adds HfO₂ to HfO₂, which should shift nothing, yet its vacuum step lies 0.21 ± 0.05 V from that of the stack with no layer, for an unknown cause. So the zero of these shifts is unsure by about that much, and those from the blank were mostly more negative than the measured ones.", "threshold_shift_of_all_cells_V": {"mean": -0.625, "standard_error": 0.087, "cells": 96, "mean_from_the_stack_with_no_layer": -0.365}, "left_out_of_the_mean_because": "the gap was under 0.2 eV", "r2SCAN": {"vacuum_step_hafnia_less_silica_eV": -1.228, "slab_gap_eV": 0.045, "highest_filled_state_shares": {"O": 0.95, "Si": 0.0, "Hf": 0.04, "Hg": 0.0}, "lowest_empty_state_shares": {"O": 0.77, "Si": 0.0, "Hf": 0.02, "Hg": 0.21}, "threshold_shift_V": -0.61, "largest_force_left_eV_per_angstrom": 0.065, "dopants": {"Hg": {"effective_coordination_number": 1.85, "oxygen_bond_angstrom": 2.055, "share_of_its_oxygens_on_Si": 0.43, "share_of_its_oxygens_on_Hf": 0.71}}, "Si_O_Si_bridges": 46, "oxygens_on_one_Si": 4, "O_O_bonds": 0}, "structure_from_the_learned_potentials": {"cell_angstrom": [10.5, 10.5, 28.0], "elements": "O Si Si O O Si Si O O Si O O O O O O Si Si O O O O O Si O O O O O Si O O Si Si Si O O O O O Si O Si O O Si O Si O O O O O O Si Si Si O Si O Si O O O O O Si Si Si O O O O O O O Hf O O Hf Hf O Hf O Hf O O Hf O O O Hf O O Hf O Hf O O Hf O O O O Hf O O O Hf Hf O O O Hf O Hf O Hf O O O Hf O Hf O Hf O O O Hf O O Hf O O Hf O Hf O O O Hf O O O O O Hg Hg O Hg Hg", "tags": "01110110100100100000110011110000010110001101001101000110001101001101100012212112121121211212222111121122221221122221211121122112121112212211212211111111", "positions_angstrom": [[3.617, 1.126, 7.5], [1.422, 1.194, 10.891], [7.906, 0.821, 12.072], [8.143, 0.869, 10.446], [2.63, 7.328, 5.673], [7.001, 6.129, 11.898], [3.232, 1.87, 13.183], [6.095, 4.151, 5.91], [7.14, 7.327, 12.971], [1.507, 3.139, 6.296], [9.418, 0.23, 6.127], [2.013, 8.275, 10.064], [2.141, 4.634, 6.057], [0.182, 6.115, 6.119], [5.987, 3.022, 10.336], [10.441, 2.784, 5.964], [6.279, 2.517, 6.1], [1.749, 6.162, 6.449], [7.219, 9.412, 6.978], [8.988, 1.961, 8.05], [3.843, 0.623, 16.949], [9.309, 1.136, 12.821], [2.459, 2.173, 5.399], [8.832, 9.543, 7.08], [6.517, 4.633, 12.41], [4.467, 8.802, 11.058], [10.412, 7.68, 11.225], [2.407, 8.44, 12.606], [9.32, 8.074, 6.683], [2.61, 7.685, 8.769], [4.846, 8.746, 6.44], [6.202, 2.205, 7.699], [6.778, 5.261, 6.9], [6.745, 8.813, 13.582], [9.443, 6.507, 7.055], [0.112, 1.561, 10.007], [6.865, 2.001, 12.516], [1.699, 2.822, 7.891], [9.465, 6.393, 8.686], [7.808, 2.2, 5.648], [1.261, 8.607, 11.417], [5.786, 6.504, 10.896], [3.26, 8.761, 6.216], [0.341, 5.156, 10.411], [5.09, 1.649, 5.384], [9.194, 1.832, 6.425], [2.706, 1.484, 9.905], [3.895, 9.214, 12.555], [9.324, 9.931, 8.578], [8.391, 6.029, 11.072], [3.969, 6.852, 9.082], [2.619, 8.9, 7.694], [6.53, 4.688, 8.4], [1.032, 10.196, 11.369], [5.902, 3.169, 11.958], [3.077, 2.262, 8.527], [6.088, 8.315, 7.346], [6.265, 6.781, 6.856], [9.796, 6.366, 10.314], [1.847, 2.048, 12.23], [3.602, 1.123, 5.869], [3.673, 0.312, 12.819], [8.343, 5.433, 6.556], [1.749, 6.509, 8.057], [7.228, 9.893, 12.437], [1.361, 4.202, 16.875], [5.746, 3.326, 8.777], [9.28, 0.939, 9.301], [5.042, 7.64, 10.072], [5.972, 8.356, 8.979], [3.092, 10.142, 5.366], [4.138, 3.494, 8.627], [6.746, 4.151, 17.191], [0.234, 7.767, 20.61], [0.283, 9.518, 22.565], [8.969, 7.737, 16.839], [1.649, 9.516, 21.09], [3.786, 7.865, 17.016], [6.568, 0.824, 16.957], [6.898, 2.51, 21.109], [10.358, 7.645, 18.362], [5.486, 0.764, 20.62], [7.864, 2.392, 17.327], [3.855, 4.186, 16.979], [9.489, 4.26, 22.201], [1.311, 7.781, 17.03], [8.341, 9.514, 22.63], [0.133, 4.18, 18.473], [9.097, 3.457, 16.072], [8.009, 4.259, 20.822], [9.368, 9.436, 18.606], [6.898, 6.01, 21.108], [3.084, 9.514, 22.625], [8.343, 6.014, 22.63], [1.648, 2.515, 21.088], [6.645, 9.536, 18.909], [5.19, 7.785, 18.548], [2.905, 2.259, 14.715], [9.052, 0.69, 16.885], [6.901, 9.512, 21.104], [1.365, 9.545, 19.002], [4.134, 2.439, 18.679], [5.528, 2.51, 22.581], [5.482, 4.259, 20.622], [1.647, 6.016, 21.09], [2.764, 7.767, 20.806], [7.376, 9.245, 14.984], [8.012, 7.762, 20.817], [9.488, 7.762, 22.2], [5.237, 4.22, 18.503], [6.627, 6.061, 18.949], [5.483, 7.755, 20.622], [8.342, 2.509, 22.634], [9.49, 0.763, 22.199], [5.528, 6.008, 22.581], [2.624, 9.511, 17.439], [0.232, 4.265, 20.609], [5.26, 0.716, 18.492], [7.002, 5.835, 15.184], [5.065, 8.753, 13.588], [0.285, 2.516, 22.566], [2.778, 2.387, 17.106], [6.635, 2.432, 19.041], [4.231, 4.264, 22.203], [5.527, 9.512, 22.571], [2.705, 6.076, 17.18], [1.352, 5.938, 18.932], [2.766, 0.764, 20.804], [9.364, 5.713, 18.217], [4.231, 7.763, 22.203], [4.115, 6.004, 18.686], [6.452, 7.804, 17.038], [10.457, 0.687, 18.413], [2.762, 4.268, 20.806], [0.284, 6.014, 22.567], [7.814, 9.484, 17.015], [0.237, 0.77, 20.608], [4.232, 0.762, 22.201], [1.349, 0.696, 16.966], [1.476, 2.503, 18.88], [8.014, 0.762, 20.814], [7.631, 6.139, 17.018], [3.085, 2.515, 22.617], [3.085, 6.017, 22.622], [9.389, 2.539, 18.675], [4.404, 2.885, 12.553], [2.998, 5.988, 15.15], [0.684, 4.632, 12.332], [9.272, 2.316, 14.44], [4.063, 9.526, 18.901], [5.018, 5.883, 14.991], [1.343, 4.328, 14.713]]}, "structure_after_r2SCAN": {"cell_angstrom": [10.5, 10.5, 28.0], "elements": "O Si Si O O Si Si O O Si O O O O O O Si Si O O O O O Si O O O O O Si O O Si Si Si O O O O O Si O Si O O Si O Si O O O O O O Si Si Si O Si O Si O O O O O Si Si Si O O O O O O O Hf O O Hf Hf O Hf O Hf O O Hf O O O Hf O O Hf O Hf O O Hf O O O O Hf O O O Hf Hf O O O Hf O Hf O Hf O O O Hf O Hf O Hf O O O Hf O O Hf O O Hf O Hf O O O Hf O O O O O Hg Hg O Hg Hg", "tags": "01110110100100100000110011110000010110001101001101000110001101001101100012212112121121211212222111121122221221122221211121122112121112212211212211111111", "positions_angstrom": [[3.617, 1.126, 7.5], [1.403, 1.095, 10.841], [7.836, 0.579, 12.027], [8.105, 0.774, 10.43], [2.63, 7.328, 5.673], [7.016, 5.892, 11.776], [3.249, 1.617, 13.081], [6.095, 4.151, 5.91], [7.064, 7.022, 12.916], [1.507, 3.139, 6.296], [9.418, 0.23, 6.127], [1.981, 8.236, 10.064], [2.141, 4.634, 6.057], [0.182, 6.115, 6.119], [5.97, 2.849, 10.296], [10.441, 2.784, 5.964], [6.279, 2.517, 6.1], [1.749, 6.162, 6.449], [7.219, 9.412, 6.978], [8.988, 1.961, 8.05], [3.793, -0.189, 16.632], [9.238, 0.778, 12.823], [2.459, 2.173, 5.399], [8.832, 9.543, 7.08], [6.491, 4.423, 12.29], [4.49, 8.608, 11.069], [10.379, 7.594, 11.238], [2.371, 8.304, 12.604], [9.32, 8.074, 6.683], [2.61, 7.685, 8.769], [4.846, 8.746, 6.44], [6.202, 2.205, 7.699], [6.778, 5.261, 6.9], [6.687, 8.517, 13.463], [9.443, 6.507, 7.055], [0.069, 1.523, 10.038], [6.835, 1.782, 12.511], [1.699, 2.822, 7.891], [9.465, 6.393, 8.686], [7.808, 2.2, 5.648], [1.226, 8.523, 11.418], [5.88, 6.338, 10.723], [3.26, 8.761, 6.216], [0.461, 5.16, 10.318], [5.09, 1.649, 5.384], [9.194, 1.832, 6.425], [2.684, 1.434, 9.878], [3.885, 9.006, 12.523], [9.324, 9.931, 8.578], [8.466, 5.8, 11.061], [3.969, 6.852, 9.082], [2.619, 8.9, 7.694], [6.53, 4.688, 8.4], [1.012, 10.115, 11.363], [5.897, 2.949, 11.907], [3.077, 2.262, 8.527], [6.088, 8.315, 7.346], [6.265, 6.781, 6.856], [9.817, 6.298, 10.289], [1.855, 1.913, 12.2], [3.602, 1.123, 5.869], [3.718, 0.116, 12.667], [8.343, 5.433, 6.556], [1.749, 6.509, 8.057], [7.132, 9.645, 12.34], [1.333, 3.432, 16.624], [5.746, 3.326, 8.777], [9.248, 0.92, 9.289], [5.095, 7.535, 10.029], [5.972, 8.356, 8.979], [3.092, 10.142, 5.366], [4.138, 3.494, 8.627], [6.684, 3.325, 16.892], [0.156, 6.914, 20.33], [0.205, 8.665, 22.285], [8.946, 6.902, 16.583], [1.571, 8.663, 20.81], [3.762, 6.989, 16.706], [6.535, 0.02, 16.757], [6.82, 1.656, 20.829], [10.332, 6.851, 18.125], [5.409, -0.089, 20.34], [7.801, 1.588, 17.174], [3.824, 3.453, 16.716], [9.412, 3.407, 21.921], [1.277, 6.933, 16.758], [8.264, 8.661, 22.35], [-0.006, 3.34, 18.182], [9.177, 2.934, 16.183], [7.931, 3.406, 20.542], [9.318, 8.647, 18.329], [6.82, 5.157, 20.828], [3.007, 8.661, 22.345], [8.266, 5.16, 22.35], [1.571, 1.662, 20.808], [6.56, 8.681, 18.626], [5.158, 6.967, 18.259], [2.856, 1.81, 14.629], [9.034, -0.028, 16.632], [6.823, 8.658, 20.824], [1.304, 8.697, 18.684], [4.054, 1.63, 18.372], [5.45, 1.656, 22.301], [5.404, 3.406, 20.342], [1.57, 5.163, 20.81], [2.686, 6.914, 20.526], [7.435, 8.778, 14.831], [7.934, 6.908, 20.537], [9.41, 6.909, 21.92], [5.168, 3.406, 18.246], [6.562, 5.219, 18.64], [5.406, 6.902, 20.342], [8.264, 1.656, 22.354], [9.412, -0.09, 21.919], [5.451, 5.155, 22.301], [2.555, 8.669, 17.108], [0.154, 3.412, 20.329], [5.162, -0.117, 18.219], [6.883, 4.99, 14.95], [5.018, 8.527, 13.584], [0.207, 1.662, 22.286], [2.713, 1.585, 16.83], [6.532, 1.629, 18.761], [4.153, 3.41, 21.922], [5.449, 8.659, 22.291], [2.647, 5.235, 17.048], [1.29, 5.102, 18.649], [2.688, -0.089, 20.524], [9.287, 4.954, 18.106], [4.153, 6.91, 21.922], [4.05, 5.197, 18.5], [6.462, 6.965, 16.738], [10.433, -0.107, 18.162], [2.684, 3.415, 20.526], [0.206, 5.16, 22.287], [7.811, 8.699, 16.819], [0.159, -0.084, 20.328], [4.154, -0.091, 21.921], [1.316, -0.127, 16.671], [1.365, 1.674, 18.559], [7.937, -0.091, 20.534], [7.635, 5.296, 16.848], [3.008, 1.662, 22.337], [3.007, 5.164, 22.342], [9.285, 1.698, 18.536], [4.403, 2.7, 12.554], [2.923, 5.283, 14.849], [0.839, 4.473, 12.153], [9.31, 1.906, 14.448], [3.986, 8.676, 18.56], [4.916, 4.995, 14.762], [1.216, 3.789, 14.542]]}, "run_times": ["melt and quench of 2 cells with the learned potential PET-MAD, 64 runs (152 atoms): 1,968 to 5,319 s each on 4 vCPUs (AMD EPYC, Intel Xeon).", "r²SCAN relaxation, 122 runs (152 atoms): 125 to 1,780 s each on 16 vCPUs (AMD EPYC, Intel Xeon).", "HSE06 single point, 4 runs (152 atoms): 335 to 426 s each on 16 vCPUs (AMD EPYC)."]}